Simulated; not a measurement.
{"formula": "Ta2FePtSn2", "space_group": "I-42d", "property": "quasiparticle band gap", "method": {"name": "G₀W₀ from r²SCAN with the DFT code's correction for the incomplete basis, without phonons or spin–orbit coupling, but for the values that name the coupling", "program": "The DFT code, with the basis correction from", "known_error": "In our tests on 9 compounds of Fe, Co or Ni, G₀W₀ from r²SCAN with the basis correction and the self-energy's diagonal alone missed 9 measured band gaps by 0.3 eV on average (by 35% in the median) and by 0.4 at worst, and was too wide in 8 and too narrow in 1. Spin–orbit coupling was included in 7 of those tests."}, "notes": ["If the gap lies between d levels of Fe, it is among the least sure in GW, and can change by over 0.5 eV with the functional that GW starts from.", "For the gap with spin–orbit coupling, each band edge is moved as the coupling moves it in r²SCAN.", "Coordinates of k are in the reciprocal axes of the conventional cell.", "The remaining notes are on the crystal's structure and ground state.", "r²SCAN puts the magnetic metals Cr, Fe and Co too low in energy beside many of their compounds, so one that has been made can seem unstable, most of all where that element is among its competing phases."], "caution": "The crystal's structure or ground state is in some doubt; see the notes after the results.", "values": {"band_gap_eV": 0.99, "gap_type": "indirect", "valence_top_at": "zone-boundary point k = (0.5, 0.5, 0)", "conduction_bottom_at": "Γ", "least_direct_gap_eV": 1.17, "least_direct_gap_at": "Γ", "numerical_error_eV": 0.25, "quasiparticle_weight_at_valence_top": 0.71, "quasiparticle_weight_at_conduction_bottom": 0.76, "gap_between_the_same_states_in_r²SCAN_eV": 1.0, "gap_between_the_same_states_with_bare_exchange_eV": 6.8, "band_gap_with_spin_orbit_eV": 0.93, "conduction_bottom_with_spin_orbit_at": "zone-boundary point k = (0, 0, 1)", "least_direct_gap_with_spin_orbit_eV": 1.13}, "structure": {"cell": {"a": 6.107, "c": 12.094}, "sites": [["Ta", "8d", 0.2348, 0.25, 0.125], ["Fe", "4a", 0, 0, 0], ["Pt", "4b", 0, 0, 0.5], ["Sn", "8d", 0.7638, 0.25, 0.125]], "relaxed_in": "r²SCAN", "starting_structure": "a calculated one from the Open Quantum Materials Database"}, "ground_state": {"method": "r²SCAN", "program": "dft", "energy_above_hull_meV_per_atom": 9, "band_gap_eV": 1.0, "band_gap_with_spin_orbit_eV": 0.95, "magnetic_order": "none"}, "notes_on_the_results": {"notes": ["On 64 k-points, with the screening and the empty bands cut off at 100 eV, G₀W₀'s gap is an unconverged 0.61 eV between the final edge states. Extrapolating the mesh, from 32 and 64 points, changes that by 0.00 eV. The DFT code's own correction for the incomplete basis, taken from two further runs on that finer mesh, one without it and one with it and with the program's own choice of bands and screening cutoff, changes it by +0.38 eV. The numerical error is about ±0.25 eV, mostly from the basis. The basis's share of that error isn't measured for this crystal, but is taken as 40% of the correction, and at least 0.25 eV.", "The compact d levels of Fe and Pt converge very slowly with the basis in GW, so where they form a band edge, the gap rests on the DFT code's correction for that basis, and may be off by a few tenths of an eV. Its accuracy isn't established for Pt, where the error may be larger.", "As is usual, this G₀W₀ takes only the self-energy's diagonal, and linearises the quasiparticle equation. The weights Z are from the runs without the basis correction.", "The DFT code gives the quasiparticle levels and their correction for the basis, and our own scripts extrapolate them in k-points and interpolate them onto a denser mesh of k-points.", "The remaining notes are on the crystal's structure and ground state.", "The crystal lies 9 meV per atom above another structure of this formula, one from our own calculations in space group R3m."]}, "run_times": {"this_property": ["G₀W₀@r²SCAN quasiparticle energies with their ground state, 2 runs (12 atoms, 600 bands, 100 eV screening cutoff): 30 s (32 k-points) and 62 s (4×4×4 k-mesh) on 16 vCPUs (AMD EPYC).", "r²SCAN single point with band energies, 2 runs (12 atoms, 75 k-points): 11 s (bands at 1 k-point) and 18 s (bands at 10 k-points) on 4 vCPUs.", "G₀W₀@r²SCAN quasiparticle energies without the basis correction, with their ground state (12 atoms, 4×4×4 k-mesh, 600 bands, 100 eV screening cutoff): 3.7 min on 16 vCPUs (Intel Xeon).", "G₀W₀@r²SCAN quasiparticle energies with the basis correction, with their ground state (12 atoms, 4×4×4 k-mesh, 413 bands, 100 eV screening cutoff): 3.0 min on 16 vCPUs (Intel Xeon).", "r²SCAN+SOC single point with band energies (12 atoms, 75 k-points, with a search for the band edges over many further k-points): 24 s on 16 vCPUs (AMD EPYC).", "Together these used 2.3 vCPU-hours."]}}